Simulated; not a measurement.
{"formula": "MgCdTe2", "space_group": "P-4m2", "property": "point defect", "of": {"defect": "Mn on Mg's site"}, "method": {"name": "r²SCAN+rVV10 supercell at one k-point, searched from several starting structures in PBEsol, corrected for its size, and set against HSE06's band edges", "program": "VASP 6.6.1, with our DFT code for the band edges and the permittivity, and pydefect 0.10.1 for the correction", "known_error": "Twenty-nine levels of Ti to Cu, nearly all in tetrahedral semiconductors, were 0.2 eV from measured ones on average, but both in gaps of over 3.5 eV were 0.8 too high; formation energies were 0.5 eV off for Schottky and Frenkel pairs, nearly all in halides, and a like calculation of neutral oxygen vacancies was 0.8 eV off."}, "notes": ["Charges from +3 to −3 were calculated, in a supercell of 48 atoms whose images lie 12.1 Å apart. There, at one mean-value k-point, away from Γ, VASP relaxed 36 defect structures with PBEsol, and then, with r²SCAN+rVV10, the best at each charge that the defect held. A relaxation stops, often at its first step in the second functional, once it is predicted to gain under 4 meV more in the first or 8 meV in the second, and that gain is counted. One that runs out of steps may have up to 50 meV left. The size correction (after Kumagai and Oba) uses a static permittivity of 8.6 to 8.7 by axis.", "The remaining notes are on the crystal's structure and ground state.", "The gap in r²SCAN+rVV10 is typically 20 to 30% too narrow, by our tests.", "With spin–orbit coupling a gap in r²SCAN+rVV10 is usually too narrow, so it needn't be nearer the real one than the gap without."], "caution": "Some of these results are doubtful; see the notes after them.", "structure": {"cell": {"a": 4.589, "c": 6.454}, "sites": [["Mg", "1a", 0, 0, 0], ["Cd", "1c", 0.5, 0.5, 0.5], ["Te", "2g", 0, 0.5, 0.2445]], "relaxed_in": "r²SCAN+rVV10", "starting_structure": "a calculated one from the Materials Project"}, "values": {"host_band_gap_eV": 2.37, "stable_charges": [0], "further_charges_may_be_stable": true, "transition_levels": [], "formation_energy_with_fermi_level_at_valence_band_top_eV": {"+2": 0.4, "+1": 0.16, "0": 0.09, "-1": 3.12}, "formation_energy_with_fermi_level_in_mid_gap_eV": 0.09, "growth_for_these_energies": {"favours_the_defect": "most", "chemical_potentials_from_elements_at_0_K_eV": {"Mn": -0.1, "Mg": -1.02}, "in_equilibrium_with": ["solid MgTe from the Materials Project", "solid MnTe from our own calculations"]}, "unpaired_electrons": {"0": 5}}, "ground_state": {"method": "r²SCAN+rVV10", "program": "our DFT code", "energy_above_hull_meV_per_atom": 3, "magnetic_order": "none"}, "notes_on_the_results": {"notes": ["Aligned by the mean electrostatic potential, HSE06's valence-band top lies 0.25 eV below r²SCAN+rVV10's, and its conduction-band bottom 0.12 eV above r²SCAN+rVV10's, whose gap is 2.00 eV with the supercell's settings. These values leave out spin–orbit coupling, which narrows the ground state's gap by 0.25 eV. Unless it is said below, a deep level stays put while those edges move, so its depth changes by that edge's shift.", "The defect is neutral at every Fermi level, with no level in the gap. No positive state was found to be stable in the gap (though the crossing (+1/0) lies only 0.08 eV inside the valence band).", "At a charge of 0, with five unpaired electrons and 98% of the atoms' spin on one Mn, it has 4 Te at 2.74 Å, where Mg had 4 Te at 2.78 Å.", "These energies put the crystal 3 meV per atom above its competing phases of other formulas, which is within the functional's error, so it is taken as level with them, which narrows the chemical potentials' range or fixes them.", "Where Mn has a partly filled d or f shell, its levels are less sure, since r²SCAN misplaces such a shell. At a charge of +1 the defect misses being stable only because an empty level with a wide orbital is taken to move with the valence-band top. If that level is really the defect's own, the defect may turn positive in the gap after all.", "With the Fermi level at the valence-band top, the formation energy is 6.59 eV at a charge of −2 and 10.57 eV at −3. By these runs those charges are never stable, and in a larger cell the defect may not keep them.", "Elemental Mn is taken as antiferromagnetic, body-centred cubic δ-Mn. That came out below α-Mn, the real form at room temperature, in the collinear magnetic orders that we calculated.", "At a charge of +2 and +1, where it isn't stable, the last carriers may be the band's own, which only so small a cell holds near the defect. Only the nearest neighbours are listed, so longer bonds may be left out."]}, "run_times": {"this_property": ["Our DFT code, r²SCAN single point, 2 runs (4 atoms): 6 s (64 k-points) and 6 s (256 k-points) on 4 vCPUs (AMD EPYC).", "Our DFT code, r²SCAN single point with band energies, 3 runs (4 atoms): from 4 s (245 k-points, bands at 4 k-points) to 9 s (64 k-points, bands at 66 k-points) on 4 vCPUs, summing to 19 s.", "Our DFT code, HSE06 single point with band energies (4 atoms, 64 k-points, bands at 1 k-point): 11 s on 16 vCPUs (AMD EPYC).", "Our DFT code, r²SCAN DFPT Γ-point phonons, permittivity and Born charges with their ground state (4 atoms, 108 k-points, further k-points of its own for the field's response): 1.9 min on 4 vCPUs (Intel Xeon Platinum 8259CL).", "pydefect, finite-size charge corrections, 41 runs: 2 to 4 s each on 4 vCPUs, summing to 96 s.", "Its runs, timed or not, include those on the perfect crystal, and any on an element, but not those behind its hull of competing phases."]}}